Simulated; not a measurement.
{"formula": "Ca5Sn3S11", "space_group": "P-1", "property": "orbital make-up of the electronic states", "method": {"name": "r²SCAN+rVV10, with Löwdin's projections of the states", "program": "our DFT code", "known_error": "In our tests on 61 crystals, our DFT code and VASP agreed within 0.05 eV on a centre and 1 point on a share nine times in ten, but another choice of orbitals often changes a share by 10 to 60% of itself, and typically moves a centre by 0.1 eV, or by 0.3 for an early metal's d and 0.7 for a metal's p."}, "notes": ["Our DFT code projects the states on free atoms' orbitals, made orthogonal by Löwdin's method, and our own script averages over energy, so counts and shares are approximate.", "A shell's centre is the mean energy of the middle 80% of its filled states, over all its element's atoms, and its marks are the means around their 10% and 90% points. Its count includes its share of the bonds, so a formally empty shell has one too.", "Energies are from the valence-band top, and states are counted down to −17 eV. A shell may have gaps between its marks, so its centre is a mean and needn't be a level. Weight in a distant band can pull a mark far out, and the centre too.", "The shares of the highest filled and the lowest empty state are means over any states that are degenerate with them. Those within 0.3 eV can differ, since a flatter band nearby can outweigh that state.", "The rest of the states lies in shells that aren't named, such as most elements' outer s, or in no orbital, as between the atoms. Most metals' empty p shells aren't projected on, so their neighbours' counts and shares take in part of that weight.", "The empty d shell of Ca is projected on for the shares, and not for the counts.", "The d shell of Ca is wide enough to take in part of the neighbours' states, so its weight in the filled states can be too high.", "These states are calculated without spin–orbit coupling, which would split Sn 5p.", "The remaining notes are on the crystal's structure and ground state.", "The gap in r²SCAN+rVV10 is typically 20 to 30% too narrow, by our tests."], "caution": "The crystal's structure or ground state is in some doubt; see the notes after the results.", "values": {"filled_shells": {"Sn 5s": {"electrons_per_atom": 1.2, "centre_eV": -8.16, "lower_mark_eV": -13.0, "upper_mark_eV": -5.2}, "Sn 5p": {"electrons_per_atom": 2.0, "centre_eV": null, "lower_mark_eV": null, "upper_mark_eV": -1.9}, "S 3p": {"electrons_per_atom": 5.0, "centre_eV": -1.73, "lower_mark_eV": -4.0, "upper_mark_eV": -0.4}}, "shares_within_0.3_eV_of_the_valence_band_top_percent": {"S 3p": 92, "Ca 3d": 5, "Sn 5p": 1, "the rest": 2}, "shares_within_0.3_eV_of_the_conduction_band_bottom_percent": {"S 3p": 40, "Sn 5s": 32, "Ca 3d": 13, "Sn 5p": 3, "the rest": 13}, "shares_of_the_highest_filled_state_percent": {"S 3p": 95, "Ca 3d": 3, "the rest": 2}, "shares_of_the_lowest_empty_state_percent": {"S 3p": 36, "Sn 5s": 29, "Ca 3d": 6, "Sn 5p": 2, "the rest": 27}}, "structure": {"cell": {"a": 8.588, "b": 8.55, "c": 13.541, "alpha": 83.1, "beta": 86.9, "gamma": 76.83}, "sites": [["Ca", "2i", 0.0702, 0.4911, 0.2402], ["Ca", "2i", 0.1363, 0.947, 0.7782], ["Ca", "2i", 0.3034, 0.2446, 0.9801], ["Ca", "2i", 0.3637, 0.184, 0.5361], ["Ca", "2i", 0.4349, 0.552, 0.7325], ["Sn", "2i", 0.15, 0.7086, 0.4665], ["Sn", "2i", 0.2287, 0.7068, 0.018], ["Sn", "2i", 0.3877, 0.998, 0.2577], ["S", "2i", 0.0168, 0.2133, 0.8925], ["S", "2i", 0.0745, 0.2336, 0.6367], ["S", "2i", 0.1274, 0.6866, 0.6413], ["S", "2i", 0.1779, 0.5888, 0.8729], ["S", "2i", 0.1647, 0.1446, 0.1695], ["S", "2i", 0.3032, 0.4677, 0.4044], ["S", "2i", 0.3551, 0.4667, 0.1171], ["S", "2i", 0.2932, 0.9274, 0.431], ["S", "2i", 0.3724, 0.9022, 0.9484], ["S", "2i", 0.4139, 0.2367, 0.7711], ["S", "2i", 0.4388, 0.8715, 0.6643]], "relaxed_in": "r²SCAN+rVV10", "starting_structure": "a calculated one from the Alexandria database"}, "ground_state": {"method": "r²SCAN+rVV10", "program": "our DFT code", "energy_above_hull_meV_per_atom": 89, "magnetic_order": "none"}, "notes_on_the_results": {"notes": ["Part of Sn 5p lies far down, among the s bands, which pull its lower mark down to −11.9 eV, and can pull its centre too, which comes out at −5.50 eV, so neither is given as a value.", "The remaining notes are on the crystal's structure and ground state.", "The crystal's relaxation moved far from the starting structure."]}, "run_times": {"this_property": ["Our DFT code, r²SCAN+rVV10 single point with density of states, 2 runs (38 atoms, 3×3×3 k-mesh, 245-point k-mesh for the density of states): 5.6 to 6.2 min each on 16 vCPUs (Intel Xeon).", "Of these, the runs added for the analysis of the shells (methods run: r²SCAN+rVV10) used 1.7 vCPU-hours.", "Of these, the runs added for the analysis of the band edges (methods run: r²SCAN+rVV10) used 90 vCPU-minutes.", "A calculation may also rest on runs that weren't added for it."]}}